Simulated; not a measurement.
{"formula": "Rb3Ag2MgBr9", "space_group": "P-3m1", "property": "Bader charges", "method": {"name": "r²SCAN+rVV10, with Bader's analysis of the density", "program": "our DFT code", "known_error": "In our tests on over 100 crystals, our DFT code's and VASP's mean charges of an element differed by 0.01 e in the median, and by about 0.3 e at most, in perchlorates, where our DFT code's match a calculation with all the electrons."}, "notes": ["Sites are numbered by element in the order of the structure's list, and are given only where an element's atoms differ by 0.05 e or more.", "A Bader charge is not an oxidation state: in a salt it's usually smaller, and in an alloy it also counts how the atoms share the space.", "Our own script averages the atoms' charges, and gives any maximum of the density on a bond between two like atoms of a non-metal or metalloid to those atoms.", "Electrons between the atoms, as in an electride, count as an atom's unless the density has a maximum there."], "caution": "The crystal's structure or ground state is in some doubt; see the notes after the results.", "structure": {"cell": {"a": 7.524, "c": 9.25}, "sites": [["Rb", "1a", 0, 0, 0], ["Rb", "2d", "1/3", "2/3", 0.3398], ["Ag", "2d", "1/3", "2/3", 0.8353], ["Mg", "1b", 0, 0, 0.5], ["Br", "3e", 0.5, 0, 0], ["Br", "6i", 0.1647, 0.8353, 0.6656]], "relaxed_in": "r²SCAN+rVV10", "starting_structure": "a calculated one from the Alexandria database"}, "values": {"mean_charges_e": {"Rb": 0.88, "Ag": 0.67, "Mg": 1.71, "Br": -0.63}, "charges_of_unlike_sites_e": {"Br1": -0.47, "Br2": -0.71}, "mean_basin_volumes_Å3": {"Rb": 29.5, "Ag": 16.7, "Mg": 5.8, "Br": 36.2}}, "ground_state": {"method": "r²SCAN+rVV10", "program": "our DFT code", "energy_above_hull_meV_per_atom": 38, "magnetic_order": "none"}, "notes_on_the_results": {"notes": ["The remaining notes are on the crystal's structure and ground state.", "The ground state's Fermi level lies about 0.3 eV below a gap of about 2.6 eV, with 2 holes between them for every 15 atoms.", "By the formula's charges, there are holes on its Ag or its anions, which r²SCAN+rVV10 may spread too far. So the real crystal may have moments or a gap, as most other salts with such holes do in our calculations."]}, "run_times": {"this_property": ["Our DFT code, r²SCAN+rVV10 single point with Bader charges (15 atoms, 288 k-points): 22 s on 16 vCPUs (Intel Xeon)."]}}